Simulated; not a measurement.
{"formula": "Ti2Pd9In", "space_group": "P4/mmm", "property": "relaxed structure and formation energy", "method": {"name": "r²SCAN", "program": "dft", "known_error": "On alloys and other crystals with few anions or none in our tests, it missed measured formation enthalpies by 0.05 eV per atom and volumes by 1.5% on average. Its competing phases and elements may have used any of our builds. Put on one zero, their energies agreed within 0.13 meV per atom in nine of ten, but about one magnetic run in fifty ended in another state."}, "notes": ["A learned potential took the relaxation's first steps, and DFT finished it. No distortion of lower symmetry was looked for, except any that an order of spins or orbitals brings, so the crystal may be unstable against one.", "The hull is built from a list of measured and predicted phases of these elements, in the same method. Most of those were relaxed by a learned potential and then loosely by DFT, which in a few left the potential's cell as it was.", "In our tests the cohesive energies of 22 transition metals missed by 0.4 eV per atom on average, and a compound carries its elements' errors in proportion.", "The states at the Fermi level are averaged over about 0.1 eV.", "A label such as Pd1 counts that element's sites, in the structure's order.", "The formation energy is relative to ω-Ti (lower in r²SCAN than its usual form), fcc Pd (ferromagnetic in r²SCAN, unlike the real metal; the moments lower that metal by about 10 meV per Pd atom) and tetragonal In.", "Our list of phases has no other structure of this formula, so none was compared."], "structure": {"cell": {"a": 3.926, "c": 11.805}, "sites": [["Ti", "2g", 0, 0, 0.3323], ["Pd", "1c", 0.5, 0.5, 0], ["Pd", "2e", 0, 0.5, 0.5], ["Pd", "2h", 0.5, 0.5, 0.3375], ["Pd", "4i", 0, 0.5, 0.1764], ["In", "1a", 0, 0, 0]], "relaxed_in": "r²SCAN", "before_relaxation": {"source": "a calculated one from the Alexandria database", "space_group": "P4/mmm", "cell": {"a": 3.962, "c": 11.912}, "sites": [["Ti", "2g", 0, 0, 0.3331], ["Pd", "1c", 0.5, 0.5, 0], ["Pd", "2e", 0, 0.5, 0.5], ["Pd", "2h", 0.5, 0.5, 0.3379], ["Pd", "4i", 0, 0.5, 0.177], ["In", "1a", 0, 0, 0]]}}, "values": {"formation_energy_eV_per_atom": -0.624, "energy_above_hull_meV_per_atom": 0, "cohesive_energy_eV_per_atom": 4.68, "band_gap_eV": 0.0, "states_at_fermi_level_per_eV_per_atom": 0.3, "unenhanced_sommerfeld_coefficient_mJ_per_K2_per_mol_of_atoms": 0.71, "density_g_per_cm3": 10.66, "volume_Å3_per_atom": 15.16, "magnetic_order": "none", "dimensions_of_bonding": 3, "is_polar": false, "nearest_neighbours_Å": {"Ti–Pd": 2.69, "Pd–Pd": 2.73, "Pd–In": 2.78}, "neighbours": {"Ti": "12 Pd (4 at 2.69, 4 at 2.78 and 4 at 2.79 Å) [cuboctahedron]", "Pd1": "4 In at 2.78 Å and 8 Pd at 2.86 Å [cuboctahedron]", "Pd2": "8 Pd (4 at 2.74 and 4 at 2.78 Å) and 4 Ti at 2.79 Å [cuboctahedron]", "Pd3": "8 Pd (4 at 2.73 and 4 at 2.74 Å) and 4 Ti at 2.78 Å [cuboctahedron]", "Pd4": "2 Ti at 2.69 Å, 8 Pd (2 at 2.73, 4 at 2.78 and 2 at 2.86 Å) and 2 In at 2.86 Å [cuboctahedron]", "In": "12 Pd (4 at 2.78 and 8 at 2.86 Å) [cuboctahedron]"}, "shortest_distances_of_other_pairs_Å": {"Ti–In": 3.92, "Ti–Ti": 3.93, "In–In": 3.93}, "lowest_mixture_of_other_formulas": [{"formula": "TiPd6In", "space_group": "P4/mmm", "share_of_atoms": 0.667, "formation_energy_eV_per_atom": -0.602, "structure_is_from": "Alexandria"}, {"formula": "TiPd3", "space_group": "P6_3/mmc", "share_of_atoms": 0.333, "formation_energy_eV_per_atom": -0.658, "structure_is_from": "the Materials Project"}], "energy_above_that_mixture_meV_per_atom": -3}, "notes_on_the_results": {"notes": ["The relaxed crystal is itself among the listed phases, one from Alexandria.", "No lower state came from starting with parallel or opposed spins."]}, "run_times": {"relaxation_and_ground_state": ["The learned potential PET-MAD, first guess at the structure, which DFT may not use (12 atoms): 10 s on 4 vCPUs (Intel Xeon).", "r²SCAN single point, 10 runs (12 atoms): from 13 s (50 k-points, spin-polarised) to 51 s (243 k-points, spin-polarised, light settings) on 4 vCPUs (Intel Xeon), summing to 4.1 min.", "r²SCAN single point, 4 runs (24 atoms, spin-polarised, light settings): from 8 s (100 k-points) to 54 s (128 k-points) on 16 vCPUs, summing to 84 s.", "r²SCAN relaxation (12 atoms, 196 k-points, 5 steps): 14 s on 16 vCPUs (Intel Xeon).", "r²SCAN single point with band energies (12 atoms, 256 k-points, bands at 126 k-points): 17 s on 16 vCPUs (Intel Xeon).", "Together these used 48 vCPU-minutes."]}}